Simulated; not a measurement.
{"formula": "Ca8La", "space_group": "I4/mmm", "property": "Bader charges", "method": {"name": "r²SCAN, with Bader's analysis of the density", "program": "our DFT code", "known_error": "In our tests on over 100 crystals, our DFT code's and VASP's mean charges of an element differed by 0.01 e in the median, and by about 0.3 e at most, in perchlorates, where our DFT code's match a calculation with all the electrons."}, "notes": ["Sites are numbered by element in the order of the structure's list, and are given only where an element's atoms differ by 0.05 e or more.", "A range is over the atoms of one site, which the magnetic order or its distortion makes unlike.", "A Bader charge is not an oxidation state: in a salt it's usually smaller, and in an alloy it also counts how the atoms share the space.", "Our own script averages the atoms' charges, and gives any maximum of the density on a bond between two like atoms of a non-metal or metalloid to those atoms.", "Electrons between the atoms, as in an electride, count as an atom's unless the density has a maximum there.", "The remaining notes are on the crystal's structure and ground state.", "r²SCAN can give a metal moments that are too large, or that the real one lacks, and can choose the wrong order."], "caution": "The crystal's structure or ground state is in some doubt; see the notes after the results.", "values": {"mean_charges_e": {"Ca": 0.51, "La": -3.75}, "charges_of_unlike_sites_e": {"Ca1": 0.79, "Ca2": {"from": 0.1, "to": 0.35}}, "mean_basin_volumes_Å3": {"Ca": 33.1, "La": 114.1}, "electrons_outside_the_atoms_per_formula_unit": 0.36}, "structure": {"cell": {"a": 11.62, "c": 5.715}, "sites": [["Ca", "8h", 0.3356, 0.3356, 0], ["Ca", "8i", 0.3313, 0, 0], ["La", "2a", 0, 0, 0]], "relaxed_in": "r²SCAN", "starting_structure": "a calculated one from the Alexandria database"}, "ground_state": {"method": "r²SCAN", "program": "our DFT code", "energy_above_hull_meV_per_atom": 28, "magnetic_order": "antiferromagnetic"}, "notes_on_the_results": {"notes": ["The density has maxima away from the nuclei, whose 0.36 electrons per formula unit belong to no atom.", "The remaining notes are on the crystal's structure and ground state.", "In its magnetic order, a distortion shifts atoms by up to 0.06 Å, which is averaged out in the structure that is given."]}, "run_times": {"this_property": ["Our DFT code, r²SCAN single point with Bader charges (36 atoms, 192 k-points, spin-polarised): 76 min on 16 vCPUs (AMD EPYC)."]}}